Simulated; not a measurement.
{"formula": "Pt3Ge", "space_group": "C2/m", "property": "surface energy and work function", "of": {"face": "(1 1 0)", "termination": "Pt2Ge, with Pt at 0.37 Å beneath it as cut"}, "method": {"name": "r²SCAN on a slab", "program": "dft", "known_error": "In our r²SCAN tests, work functions were 0.2 eV too low on average and up to 0.7 (37 faces of 16 crystals), and five elements' mean surface energies within 21% of measurement; compounds' are untested."}, "notes": ["The surface stress is rough: in our test on one face of a metal, it went from 0.8 to 1.9 N/m with the mesh and the thickness.", "The slab is bare and stoichiometric. A learned potential (PET-OMat) chose its cut and starting positions, from which r²SCAN relaxed it. A reconstruction may have been missed, and no other thickness was tried.", "The values leave out spin–orbit coupling."], "structure": {"cell": {"a": 7.864, "b": 7.893, "c": 5.478, "beta": 133.67}, "sites": [["Pt", "4g", 0, 0.1946, 0], ["Pt", "4h", 0, 0.2675, 0.5], ["Pt", "4i", 0.2789, 0, 0.6147], ["Ge", "4i", 0.2775, 0, 0.0572]], "relaxed_in": "r²SCAN", "starting_structure": "a calculated one from the Alexandria database", "slab": {"atoms": 24, "thickness_A": 13.8, "surface_cell": {"a": 5.48, "b": 5.59, "gamma": 119.6}}}, "values": {"surface_energy_J_per_m2": 1.34, "work_function_eV": 5.38, "tensile_surface_stress_averaged_over_directions_N_per_m": 3.8, "outer_atoms_move_out_from_slab_middle_A": {"Pt": -0.14, "Ge": -0.01}}, "ground_state": {"method": "r²SCAN", "program": "dft", "energy_above_hull_meV_per_atom": 3, "magnetic_order": "none"}, "notes_on_the_results": {"notes": ["The cut breaks 22.5 Pt–Pt (2.86 to 2.88 Å) and 15.0 Pt–Ge (2.54 to 2.60 Å) bonds per nm², besides 7.5 Pt–Ge (3.12 Å) contacts, for the two new faces together.", "Another cut of this face gives 1.35 J/m².", "The remaining notes are on the crystal's structure and ground state.", "Spin–orbit coupling takes the ground state's density of states at the Fermi level from 0.18 to 0.13 per eV per atom."]}, "run_times": {"this_property": ["The learned potential PET-OMat, first guess at the structure, which DFT may not use (8 atoms): 9 s on 4 vCPUs (AMD EPYC).", "The learned potential PET-OMat, screening and relaxations of candidate slabs, 3 runs (at most 112 atoms): from 35 s (1 face) to 3.1 min (12 faces) on 16 vCPUs, summing to 4.8 min.", "r²SCAN relaxation in a fixed cell, 7 runs (cell with vacuum): from 38 s (24 atoms, 49 k-points, 5 steps) to 3.4 min (48 atoms, 25 k-points, 15 steps) on 16 vCPUs (AMD EPYC), summing to 8.7 min.", "r²SCAN single point, 10 runs: from 24 s (8 atoms, 1,500 k-points) to 78 s (48 atoms, 49 k-points, cell with vacuum) on 16 vCPUs, summing to 8.1 min.", "Together these used 5.8 vCPU-hours.", "These runs were for 7 cuts of its faces together."]}}